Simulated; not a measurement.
{"material": "amorphous Si₀.₈Sc₀.₂O₁.₉ on 4H-SiC", "family": "amorphous insulators on GaN and silicon carbide", "design": {"channel": "4H-SiC", "host": "Si", "guest": "Sc", "share": 0.2, "nitrogen": 0}, "what": "one periodic stack of amorphous Si₀.₈Sc₀.₂O₁.₉ and 4H-SiC(0001), with two interfaces", "formula": "Sc8C120H24O88Si152", "method": "Quenched from the melt with the learned potential PET-MAD, and partly relaxed in r²SCAN with the channel's inner planes held. The barriers use this stack's line-up, HSE06 edges for the channel, and dielectric-dependent PBE0 edges for the vibrating glass. The channel is two mirrored halves, whose backs are capped with hydrogen and face each other across a gap.", "check_against_measurements": {"summary": "Barriers for holes were compared with 18 photoemission values from three groups, mostly of simple oxides on GaN. A change of insulator within one group's values was 0.63 eV off, against 1.03 eV for predicting no change, but among the metal oxides alone it was hardly better than predicting no change. Barriers for electrons failed the same check (1.6 eV off, no better than no change), and oxynitrides, the interface's own dipole and the other properties are unchecked.", "properties": {"barrier for holes": {"bar": "missed, with an error in a change of 0.63 eV, where 0.5 was allowed and predicting no change gives 1.03", "least_change_taken_as_resolved": "0.65 eV"}}, "failed": {"barrier for electrons": "an error in a change of 1.63 eV, against a bar of 0.50 and 1.60 for predicting no change"}}, "known_limit": "Against 12 measured cases on GaN and SiC, ten of this method's conduction edges were within about 0.8 eV, as often high as low. MgO's was about 3 eV too low, and that of an oxide of Al and Ti 1.5 eV too high. So a change in the barrier for electrons between insulators was no better than predicting none.", "caveats": ["By our own rule, a cell is partly crystallised if its cations' strongest Bragg peak is over half a perfect crystal's. Glassy ones have 0.15 to 0.4 of it, and some lie between.", "The hybrid's gaps of these glasses can miss those of real films by about 2 eV either way. Silica's is 9.9 eV against a measured 8.9 (Afanas'ev and Stesmans, 2000), and MgO's barriers on GaN are 2.3 eV for holes and 0.1 for electrons, against a measured 1.2 and 2.8 (Supardan and colleagues, 2019)."], "against_photoemission": "This very pair wasn't compared. In the check's SiO₂ on 4H-SiC, the insulator's conduction edge over the channel's valence edge is 0.13 eV above one group's measured value, and the barrier for holes is 0.88 eV above one group's measured value. This design may miss by another amount.", "quench_ps": 13.8, "partly_crystallised": false, "strongest_bragg_peak_of_the_cations": 0.243, "barriers_ev": {"electrons": 2.706, "holes": 3.21}, "r2scan_gap_at_one_k_point_ev": 2.877, "largest_force_left_ev_angstrom": 0.076, "structure_from_learned_potential": {"lattice_angstrom": [[9.228, 5.328, 0.0], [-9.228, 5.328, 0.0], [0.0, 0.0, 48.161]], "sites_fractional": [["Si", 0.0007, 0.5044, 0.5691], ["Si", 0.1669, 0.8441, 0.5708], ["Si", 0.003, 0.006, 0.5684], ["Si", 0.1664, 0.3386, 0.5688], ["Si", 0.3292, 0.6659, 0.5709], ["Si", 0.3344, 0.1728, 0.5669], ["Si", 0.5007, 0.5032, 0.5687], ["Si", 0.6722, 0.8476, 0.5708], ["Si", 0.4959, 0.0042, 0.5679], ["Si", 0.6678, 0.3295, 0.5689], ["Si", 0.8247, 0.6694, 0.5717], ["Si", 0.8402, 0.1719, 0.5668], ["C", 0.1674, 0.6748, 0.5573], ["C", 0.3307, 0.0035, 0.5549], ["C", 0.1669, 0.1726, 0.5552], ["C", 0.3342, 0.5034, 0.5561], ["C", 0.4982, 0.835, 0.5582], ["C", 0.5037, 0.3371, 0.5559], ["C", 0.6652, 0.6746, 0.5569], ["C", 0.8369, 0.0036, 0.5551], ["C", 0.668, 0.1658, 0.555], ["C", 0.8315, 0.5037, 0.558], ["C", 0.996, 0.8334, 0.5575], ["C", 0.0022, 0.3402, 0.5547], ["Si", 0.1671, 0.6687, 0.5174], ["Si", 0.3323, 0.9999, 0.5163], ["Si", 0.1663, 0.1679, 0.5163], ["Si", 0.3334, 0.5007, 0.5169], ["Si", 0.4994, 0.8328, 0.5175], ["Si", 0.5008, 0.334, 0.5166], ["Si", 0.6667, 0.6688, 0.5173], ["Si", 0.8339, 0.9999, 0.5163], ["Si", 0.6668, 0.1665, 0.5163], ["Si", 0.833, 0.501, 0.5175], ["Si", 0.9988, 0.8325, 0.5174], ["Si", 0.0006, 0.3346, 0.5162], ["C", 0.1667, 0.5, 0.5038], ["C", 0.3333, 0.8333, 0.5038], ["C", 0.1667, 1.0, 0.5038], ["C", 0.3333, 0.3333, 0.5038], ["C", 0.5, 0.6667, 0.5038], ["C", 0.5, 0.1667, 0.5038], ["C", 0.6667, 0.5, 0.5038], ["C", 0.8333, 0.8333, 0.5038], ["C", 0.6667, 1.0, 0.5038], ["C", 0.8333, 0.3333, 0.5038], ["C", 0.0, 0.6667, 0.5038], ["C", 0.0, 0.1667, 0.5038], ["Si", 0.1667, 0.5, 0.4645], ["Si", 0.3333, 0.8333, 0.4645], ["Si", 0.1667, 1.0, 0.4645], ["Si", 0.3333, 0.3333, 0.4645], ["Si", 0.5, 0.6667, 0.4645], ["Si", 0.5, 0.1667, 0.4645], ["Si", 0.6667, 0.5, 0.4645], ["Si", 0.8333, 0.8333, 0.4645], ["Si", 0.6667, 1.0, 0.4645], ["Si", 0.8333, 0.3333, 0.4645], ["Si", 0.0, 0.6667, 0.4645], ["Si", 0.0, 0.1667, 0.4645], ["C", 0.1667, 0.6667, 0.4514], ["C", 0.3333, 0.0, 0.4514], ["C", 0.1667, 0.1667, 0.4514], ["C", 0.3333, 0.5, 0.4514], ["C", 0.5, 0.8333, 0.4514], ["C", 0.5, 0.3333, 0.4514], ["C", 0.6667, 0.6667, 0.4514], ["C", 0.8333, 0.0, 0.4514], ["C", 0.6667, 0.1667, 0.4514], ["C", 0.8333, 0.5, 0.4514], ["C", 0.0, 0.8333, 0.4514], ["C", 0.0, 0.3333, 0.4514], ["Si", 0.1667, 0.6667, 0.4122], ["Si", 0.3333, 0.0, 0.4122], ["Si", 0.1667, 0.1667, 0.4122], ["Si", 0.3333, 0.5, 0.4122], ["Si", 0.5, 0.8333, 0.4122], ["Si", 0.5, 0.3333, 0.4122], ["Si", 0.6667, 0.6667, 0.4122], ["Si", 0.8333, 0.0, 0.4122], ["Si", 0.6667, 0.1667, 0.4122], ["Si", 0.8333, 0.5, 0.4122], ["Si", 0.0, 0.8333, 0.4122], ["Si", 0.0, 0.3333, 0.4122], ["C", 1.0, 0.5, 0.3992], ["C", 0.1667, 0.8333, 0.3992], ["C", 0.0, 0.0, 0.3992], ["C", 0.1667, 0.3333, 0.3992], ["C", 0.3333, 0.6667, 0.3992], ["C", 0.3333, 0.1667, 0.3992], ["C", 0.5, 0.5, 0.3992], ["C", 0.6667, 0.8333, 0.3992], ["C", 0.5, 1.0, 0.3992], ["C", 0.6667, 0.3333, 0.3992], ["C", 0.8333, 0.6667, 0.3992], ["C", 0.8333, 0.1667, 0.3992], ["Si", 1.0, 0.5, 0.3599], ["Si", 0.1667, 0.8333, 0.3599], ["Si", 0.0, 0.0, 0.3599], ["Si", 0.1667, 0.3333, 0.3599], ["Si", 0.3333, 0.6667, 0.3599], ["Si", 0.3333, 0.1667, 0.3599], ["Si", 0.5, 0.5, 0.3599], ["Si", 0.6667, 0.8333, 0.3599], ["Si", 0.5, 1.0, 0.3599], ["Si", 0.6667, 0.3333, 0.3599], ["Si", 0.8333, 0.6667, 0.3599], ["Si", 0.8333, 0.1667, 0.3599], ["C", 0.1667, 0.6667, 0.3468], ["C", 0.3333, 0.0, 0.3468], ["C", 0.1667, 0.1667, 0.3468], ["C", 0.3333, 0.5, 0.3468], ["C", 0.5, 0.8333, 0.3468], ["C", 0.5, 0.3333, 0.3468], ["C", 0.6667, 0.6667, 0.3468], ["C", 0.8333, 0.0, 0.3468], ["C", 0.6667, 0.1667, 0.3468], ["C", 0.8333, 0.5, 0.3468], ["C", 0.0, 0.8333, 0.3468], ["C", 0.0, 0.3333, 0.3468], ["H", 0.1667, 0.6667, 0.3246], ["H", 0.3333, 0.0, 0.3246], ["H", 0.1667, 0.1667, 0.3246], ["H", 0.3333, 0.5, 0.3246], ["H", 0.5, 0.8333, 0.3246], ["H", 0.5, 0.3333, 0.3246], ["H", 0.6667, 0.6667, 0.3246], ["H", 0.8333, 0.0, 0.3246], ["H", 0.6667, 0.1667, 0.3246], ["H", 0.8333, 0.5, 0.3246], ["H", 0.0, 0.8333, 0.3246], ["H", 0.0, 0.3333, 0.3246], ["Si", 0.0039, 0.4984, 0.0016], ["Si", 0.1646, 0.8254, 0.0002], ["Si", 0.0059, 0.9997, 0.0003], ["Si", 0.1662, 0.3243, 0.9992], ["Si", 0.3307, 0.6595, 0.0005], ["Si", 0.3281, 0.1635, 0.9984], ["Si", 0.5015, 0.4989, 0.9997], ["Si", 0.6658, 0.8311, 0.0016], ["Si", 0.4979, 0.9964, 0.9988], ["Si", 0.6739, 0.3309, 0.9976], ["Si", 0.8299, 0.6674, 0.0002], ["Si", 0.8345, 0.164, 0.0012], ["C", 0.167, 0.6631, 0.0142], ["C", 0.3315, 0.997, 0.0117], ["C", 0.1669, 0.1634, 0.0144], ["C", 0.3331, 0.4936, 0.0127], ["C", 0.4982, 0.8309, 0.0128], ["C", 0.5035, 0.3302, 0.0103], ["C", 0.6656, 0.6643, 0.0143], ["C", 0.8356, 0.9981, 0.0126], ["C", 0.6657, 0.1635, 0.0125], ["C", 0.8343, 0.5004, 0.0118], ["C", 0.9985, 0.8296, 0.013], ["C", 0.0017, 0.3308, 0.0136], ["Si", 0.1666, 0.666, 0.0528], ["Si", 0.333, 0.9998, 0.0516], ["Si", 0.1669, 0.1663, 0.0526], ["Si", 0.3331, 0.4984, 0.052], ["Si", 0.4994, 0.8332, 0.0522], ["Si", 0.5008, 0.3325, 0.0512], ["Si", 0.6664, 0.6661, 0.0528], ["Si", 0.8342, 0.0001, 0.0523], ["Si", 0.6659, 0.1663, 0.052], ["Si", 0.8331, 0.5001, 0.052], ["Si", 0.9997, 0.8327, 0.0523], ["Si", 0.0009, 0.333, 0.0525], ["C", 0.1667, 0.5, 0.0652], ["C", 0.3333, 0.8333, 0.0652], ["C", 0.1667, 1.0, 0.0652], ["C", 0.3333, 0.3333, 0.0652], ["C", 0.5, 0.6667, 0.0652], ["C", 0.5, 0.1667, 0.0652], ["C", 0.6667, 0.5, 0.0652], ["C", 0.8333, 0.8333, 0.0652], ["C", 0.6667, 1.0, 0.0652], ["C", 0.8333, 0.3333, 0.0652], ["C", 0.0, 0.6667, 0.0652], ["C", 0.0, 0.1667, 0.0652], ["Si", 0.1667, 0.5, 0.1046], ["Si", 0.3333, 0.8333, 0.1046], ["Si", 0.1667, 1.0, 0.1046], ["Si", 0.3333, 0.3333, 0.1046], ["Si", 0.5, 0.6667, 0.1046], ["Si", 0.5, 0.1667, 0.1046], ["Si", 0.6667, 0.5, 0.1046], ["Si", 0.8333, 0.8333, 0.1046], ["Si", 0.6667, 1.0, 0.1046], ["Si", 0.8333, 0.3333, 0.1046], ["Si", 0.0, 0.6667, 0.1046], ["Si", 0.0, 0.1667, 0.1046], ["C", 0.1667, 0.6667, 0.1177], ["C", 0.3333, 0.0, 0.1177], ["C", 0.1667, 0.1667, 0.1177], ["C", 0.3333, 0.5, 0.1177], ["C", 0.5, 0.8333, 0.1177], ["C", 0.5, 0.3333, 0.1177], ["C", 0.6667, 0.6667, 0.1177], ["C", 0.8333, 0.0, 0.1177], ["C", 0.6667, 0.1667, 0.1177], ["C", 0.8333, 0.5, 0.1177], ["C", 0.0, 0.8333, 0.1177], ["C", 0.0, 0.3333, 0.1177], ["Si", 0.1667, 0.6667, 0.1569], ["Si", 0.3333, 0.0, 0.1569], ["Si", 0.1667, 0.1667, 0.1569], ["Si", 0.3333, 0.5, 0.1569], ["Si", 0.5, 0.8333, 0.1569], ["Si", 0.5, 0.3333, 0.1569], ["Si", 0.6667, 0.6667, 0.1569], ["Si", 0.8333, 0.0, 0.1569], ["Si", 0.6667, 0.1667, 0.1569], ["Si", 0.8333, 0.5, 0.1569], ["Si", 0.0, 0.8333, 0.1569], ["Si", 0.0, 0.3333, 0.1569], ["C", 1.0, 0.5, 0.1698], ["C", 0.1667, 0.8333, 0.1698], ["C", 0.0, 0.0, 0.1698], ["C", 0.1667, 0.3333, 0.1698], ["C", 0.3333, 0.6667, 0.1698], ["C", 0.3333, 0.1667, 0.1698], ["C", 0.5, 0.5, 0.1698], ["C", 0.6667, 0.8333, 0.1698], ["C", 0.5, 1.0, 0.1698], ["C", 0.6667, 0.3333, 0.1698], ["C", 0.8333, 0.6667, 0.1698], ["C", 0.8333, 0.1667, 0.1698], ["Si", 1.0, 0.5, 0.2091], ["Si", 0.1667, 0.8333, 0.2091], ["Si", 0.0, 0.0, 0.2091], ["Si", 0.1667, 0.3333, 0.2091], ["Si", 0.3333, 0.6667, 0.2091], ["Si", 0.3333, 0.1667, 0.2091], ["Si", 0.5, 0.5, 0.2091], ["Si", 0.6667, 0.8333, 0.2091], ["Si", 0.5, 1.0, 0.2091], ["Si", 0.6667, 0.3333, 0.2091], ["Si", 0.8333, 0.6667, 0.2091], ["Si", 0.8333, 0.1667, 0.2091], ["C", 0.1667, 0.6667, 0.2222], ["C", 0.3333, 0.0, 0.2222], ["C", 0.1667, 0.1667, 0.2222], ["C", 0.3333, 0.5, 0.2222], ["C", 0.5, 0.8333, 0.2222], ["C", 0.5, 0.3333, 0.2222], ["C", 0.6667, 0.6667, 0.2222], ["C", 0.8333, 0.0, 0.2222], ["C", 0.6667, 0.1667, 0.2222], ["C", 0.8333, 0.5, 0.2222], ["C", 0.0, 0.8333, 0.2222], ["C", 0.0, 0.3333, 0.2222], ["H", 0.1667, 0.6667, 0.2444], ["H", 0.3333, 0.0, 0.2444], ["H", 0.1667, 0.1667, 0.2444], ["H", 0.3333, 0.5, 0.2444], ["H", 0.5, 0.8333, 0.2444], ["H", 0.5, 0.3333, 0.2444], ["H", 0.6667, 0.6667, 0.2444], ["H", 0.8333, 0.0, 0.2444], ["H", 0.6667, 0.1667, 0.2444], ["H", 0.8333, 0.5, 0.2444], ["H", 0.0, 0.8333, 0.2444], ["H", 0.0, 0.3333, 0.2444], ["Si", 0.9738, 0.2256, 0.9053], ["O", 0.4372, 0.6127, 0.7487], ["O", 0.1202, 0.4722, 0.6493], ["Si", 0.2819, 0.3866, 0.8977], ["O", 0.5872, 0.6675, 0.7003], ["O", 0.4326, 0.3077, 0.6808], ["O", 0.2581, 0.8302, 0.8274], ["O", 0.4846, 0.0194, 0.6014], ["O", 0.1161, 0.3241, 0.8863], ["Si", 0.1454, 0.4307, 0.6817], ["O", 0.6466, 0.7022, 0.9201], ["O", 0.1964, 0.2075, 0.7745], ["Si", 0.4683, 0.5402, 0.7773], ["Si", 0.3915, 0.2751, 0.8518], ["Si", 0.3932, 0.8794, 0.8056], ["Si", 0.6328, 0.9417, 0.8465], ["O", 0.9265, 0.8186, 0.8969], ["O", 0.6677, 0.3004, 0.6023], ["O", 0.8831, 0.0523, 0.6486], ["Sc", 0.0169, 0.829, 0.9427], ["Si", 0.0478, 0.8338, 0.7643], ["O", 0.6073, 0.9345, 0.9195], ["Si", 0.8963, 0.1115, 0.681], ["O", 0.6264, 0.8337, 0.8706], ["O", 0.2885, 0.2825, 0.9209], ["O", 0.0344, 0.665, 0.8616], ["O", 0.5408, 0.2813, 0.838], ["O", 0.7492, 0.2035, 0.8107], ["O", 0.2012, 0.0904, 0.6474], ["O", 0.7174, 0.3357, 0.9634], ["O", 0.9684, 0.2836, 0.6855], ["O", 0.194, 0.9426, 0.7807], ["O", 0.0162, 0.4993, 0.6027], ["Si", 0.2973, 0.041, 0.9002], ["O", 0.3157, 0.7088, 0.8695], ["O", 0.1639, 0.3564, 0.6027], ["O", 0.8408, 0.109, 0.888], ["O", 0.3109, 0.6427, 0.9677], ["O", 0.6978, 0.8893, 0.6046], ["Si", 0.3614, 0.0371, 0.7138], ["O", 0.0412, 0.9327, 0.7389], ["O", 0.3126, 0.5368, 0.9128], ["O", 0.5888, 0.0679, 0.8537], ["O", 0.4979, 0.9979, 0.9648], ["O", 0.011, 0.1265, 0.9259], ["O", 0.6145, 0.6822, 0.7907], ["O", 0.4311, 0.1642, 0.737], ["Si", 0.8521, 0.1216, 0.8091], ["O", 0.9284, 0.3363, 0.9223], ["Si", 0.5951, 0.1663, 0.8271], ["Sc", 0.2562, 0.7087, 0.7414], ["O", 0.584, 0.6608, 0.6455], ["Si", 0.2142, 0.7628, 0.8577], ["O", 0.1194, 0.5325, 0.7071], ["O", 0.1452, 0.7961, 0.9669], ["O", 0.6773, 0.0921, 0.6376], ["O", 0.6914, 0.3758, 0.6922], ["O", 0.3269, 0.1415, 0.8734], ["Si", 0.036, 0.9268, 0.7059], ["O", 0.3921, 0.4039, 0.8713], ["O", 0.3212, 0.1674, 0.6006], ["O", 0.6657, 0.8183, 0.9678], ["Si", 0.4947, 0.6684, 0.6722], ["Si", 0.5865, 0.3389, 0.6662], ["O", 0.1558, 0.2954, 0.9659], ["O", 0.3175, 0.4695, 0.7963], ["Si", 0.5639, 0.9489, 0.6934], ["O", 0.204, 0.8796, 0.8826], ["O", 0.1885, 0.2912, 0.68], ["Si", 0.2604, 0.1967, 0.6745], ["Si", 0.6406, 0.5797, 0.6249], ["Sc", 0.1833, 0.6114, 0.9369], ["Si", 0.4803, 0.9572, 0.9321], ["O", 0.8397, 0.1796, 0.9672], ["O", 0.5091, 0.4992, 0.6025], ["O", 0.9983, 0.4798, 0.9667], ["O", 0.0271, 0.2442, 0.8092], ["O", 0.2713, 0.8749, 0.7231], ["O", 0.801, 0.0211, 0.8365], ["O", 0.0556, 0.6924, 0.7517], ["Si", 0.7822, 0.0416, 0.623], ["O", 0.0281, 0.0194, 0.6025], ["O", 0.7224, 0.8111, 0.7446], ["O", 0.2831, 0.2466, 0.8254], ["O", 0.5111, 0.8294, 0.669], ["O", 0.4956, 0.4113, 0.7666], ["O", 0.7785, 0.5102, 0.7387], ["Si", 0.1707, 0.1679, 0.9451], ["O", 0.5088, 0.8459, 0.7221], ["O", 0.5204, 0.8599, 0.8208], ["O", 0.3517, 0.7961, 0.777], ["O", 0.5264, 0.526, 0.9658], ["Sc", 0.9401, 0.5792, 0.7136], ["O", 0.2264, 0.0588, 0.6977], ["Si", 0.8616, 0.3275, 0.9531], ["O", 0.3056, 0.1674, 0.9654], ["Sc", 0.4602, 0.7326, 0.899], ["O", 0.806, 0.9921, 0.7856], ["O", 0.1769, 0.0161, 0.9235], ["O", 0.3002, 0.6372, 0.6048], ["Sc", 0.5892, 0.3934, 0.7285], ["O", 0.8615, 0.1699, 0.6001], ["O", 0.0297, 0.0011, 0.9664], ["Si", 0.1982, 0.2941, 0.8015], ["Si", 0.1521, 0.4913, 0.6171], ["O", 0.7904, 0.6643, 0.6057], ["O", 0.6629, 0.473, 0.6449], ["O", 0.4885, 0.049, 0.6935], ["Si", 0.5871, 0.1542, 0.6216], ["O", 0.4656, 0.0645, 0.804], ["O", 0.3418, 0.8002, 0.9237], ["O", 0.1722, 0.8849, 0.6048], ["O", 0.9694, 0.0228, 0.695], ["Sc", 0.7844, 0.9172, 0.9017], ["Si", 0.5692, 0.735, 0.7292], ["Si", 0.7636, 0.8232, 0.7776], ["O", 0.5171, 0.195, 0.6467], ["Sc", 0.3376, 0.1455, 0.7764], ["O", 0.3323, 0.5519, 0.6792], ["Si", 0.6534, 0.6758, 0.9524], ["Si", 0.0223, 0.746, 0.8895], ["O", 0.4465, 0.0686, 0.9142], ["Si", 0.1782, 0.0363, 0.6156], ["O", 0.9835, 0.7681, 0.6946], ["O", 0.8119, 0.6836, 0.9645], ["O", 0.0326, 0.6723, 0.9181], ["O", 0.7358, 0.0434, 0.6948], ["O", 0.8999, 0.7966, 0.782]]}, "structure_after_r2scan": {"lattice_angstrom": [[9.228, 5.328, 0.0], [-9.228, 5.328, 0.0], [0.0, 0.0, 48.161]], "sites_fractional": [["Si", 0.9992, 0.5028, 0.569], ["Si", 0.1656, 0.8416, 0.5705], ["Si", 0.0023, 0.0045, 0.5684], ["Si", 0.1653, 0.3372, 0.5686], ["Si", 0.3278, 0.6644, 0.5709], ["Si", 0.3331, 0.1713, 0.5671], ["Si", 0.4989, 0.5019, 0.5685], ["Si", 0.6709, 0.8461, 0.5704], ["Si", 0.4952, 0.004, 0.5682], ["Si", 0.6673, 0.3291, 0.5691], ["Si", 0.8229, 0.6678, 0.5716], ["Si", 0.8393, 0.1705, 0.5668], ["C", 0.1662, 0.6731, 0.5572], ["C", 0.3303, 0.0025, 0.5549], ["C", 0.1662, 0.1715, 0.5552], ["C", 0.3332, 0.5024, 0.556], ["C", 0.4969, 0.8344, 0.5584], ["C", 0.5026, 0.3359, 0.5561], ["C", 0.6638, 0.6733, 0.5568], ["C", 0.8363, 0.0026, 0.555], ["C", 0.6676, 0.1654, 0.5551], ["C", 0.8307, 0.503, 0.558], ["C", 0.9946, 0.8318, 0.5574], ["C", 0.0008, 0.3387, 0.5547], ["Si", 0.1669, 0.6685, 0.5174], ["Si", 0.3323, 0.9997, 0.5164], ["Si", 0.1662, 0.1678, 0.5164], ["Si", 0.3333, 0.5006, 0.5169], ["Si", 0.4991, 0.8326, 0.5176], ["Si", 0.5005, 0.3335, 0.5168], ["Si", 0.6665, 0.6686, 0.5173], ["Si", 0.8339, 0.9998, 0.5164], ["Si", 0.6667, 0.1663, 0.5164], ["Si", 0.8329, 0.5008, 0.5175], ["Si", 0.9984, 0.8321, 0.5175], ["Si", 0.0003, 0.3343, 0.5163], ["C", 0.1667, 0.5, 0.5038], ["C", 0.3333, 0.8333, 0.5038], ["C", 0.1667, 1.0, 0.5038], ["C", 0.3333, 0.3333, 0.5038], ["C", 0.5, 0.6667, 0.5038], ["C", 0.5, 0.1667, 0.5038], ["C", 0.6667, 0.5, 0.5038], ["C", 0.8333, 0.8333, 0.5038], ["C", 0.6667, 1.0, 0.5038], ["C", 0.8333, 0.3333, 0.5038], ["C", 0.0, 0.6667, 0.5038], ["C", 0.0, 0.1667, 0.5038], ["Si", 0.1667, 0.5, 0.4645], ["Si", 0.3333, 0.8333, 0.4645], ["Si", 0.1667, 1.0, 0.4645], ["Si", 0.3333, 0.3333, 0.4645], ["Si", 0.5, 0.6667, 0.4645], ["Si", 0.5, 0.1667, 0.4645], ["Si", 0.6667, 0.5, 0.4645], ["Si", 0.8333, 0.8333, 0.4645], ["Si", 0.6667, 1.0, 0.4645], ["Si", 0.8333, 0.3333, 0.4645], ["Si", 0.0, 0.6667, 0.4645], ["Si", 0.0, 0.1667, 0.4645], ["C", 0.1667, 0.6667, 0.4514], ["C", 0.3333, 0.0, 0.4514], ["C", 0.1667, 0.1667, 0.4514], ["C", 0.3333, 0.5, 0.4514], ["C", 0.5, 0.8333, 0.4514], ["C", 0.5, 0.3333, 0.4514], ["C", 0.6667, 0.6667, 0.4514], ["C", 0.8333, 0.0, 0.4514], ["C", 0.6667, 0.1667, 0.4514], ["C", 0.8333, 0.5, 0.4514], ["C", 0.0, 0.8333, 0.4514], ["C", 0.0, 0.3333, 0.4514], ["Si", 0.1667, 0.6667, 0.4122], ["Si", 0.3333, 0.0, 0.4122], ["Si", 0.1667, 0.1667, 0.4122], ["Si", 0.3333, 0.5, 0.4122], ["Si", 0.5, 0.8333, 0.4122], ["Si", 0.5, 0.3333, 0.4122], ["Si", 0.6667, 0.6667, 0.4122], ["Si", 0.8333, 0.0, 0.4122], ["Si", 0.6667, 0.1667, 0.4122], ["Si", 0.8333, 0.5, 0.4122], ["Si", 0.0, 0.8333, 0.4122], ["Si", 0.0, 0.3333, 0.4122], ["C", 1.0, 0.5, 0.3992], ["C", 0.1667, 0.8333, 0.3992], ["C", 0.0, 0.0, 0.3992], ["C", 0.1667, 0.3333, 0.3992], ["C", 0.3333, 0.6667, 0.3992], ["C", 0.3333, 0.1667, 0.3992], ["C", 0.5, 0.5, 0.3992], ["C", 0.6667, 0.8333, 0.3992], ["C", 0.5, 1.0, 0.3992], ["C", 0.6667, 0.3333, 0.3992], ["C", 0.8333, 0.6667, 0.3992], ["C", 0.8333, 0.1667, 0.3992], ["Si", 1.0, 0.5, 0.3599], ["Si", 0.1667, 0.8333, 0.3599], ["Si", 0.0, 0.0, 0.3599], ["Si", 0.1667, 0.3333, 0.3599], ["Si", 0.3333, 0.6667, 0.3599], ["Si", 0.3333, 0.1667, 0.3599], ["Si", 0.5, 0.5, 0.3599], ["Si", 0.6667, 0.8333, 0.3599], ["Si", 0.5, 1.0, 0.3599], ["Si", 0.6667, 0.3333, 0.3599], ["Si", 0.8333, 0.6667, 0.3599], ["Si", 0.8333, 0.1667, 0.3599], ["C", 0.1667, 0.6667, 0.3468], ["C", 0.3333, 0.0, 0.3468], ["C", 0.1667, 0.1667, 0.3468], ["C", 0.3333, 0.5, 0.3468], ["C", 0.5, 0.8333, 0.3468], ["C", 0.5, 0.3333, 0.3468], ["C", 0.6667, 0.6667, 0.3468], ["C", 0.8333, 0.0, 0.3468], ["C", 0.6667, 0.1667, 0.3468], ["C", 0.8333, 0.5, 0.3468], ["C", 0.0, 0.8333, 0.3468], ["C", 0.0, 0.3333, 0.3468], ["H", 0.1667, 0.6667, 0.3246], ["H", 0.3333, 0.0, 0.3246], ["H", 0.1667, 0.1667, 0.3246], ["H", 0.3333, 0.5, 0.3246], ["H", 0.5, 0.8333, 0.3246], ["H", 0.5, 0.3333, 0.3246], ["H", 0.6667, 0.6667, 0.3246], ["H", 0.8333, 0.0, 0.3246], ["H", 0.6667, 0.1667, 0.3246], ["H", 0.8333, 0.5, 0.3246], ["H", 0.0, 0.8333, 0.3246], ["H", 0.0, 0.3333, 0.3246], ["Si", 0.004, 0.4978, 0.0016], ["Si", 0.1658, 0.8254, 0.0002], ["Si", 0.0064, 0.9999, 0.0003], ["Si", 0.1668, 0.3247, 0.9992], ["Si", 0.3319, 0.6597, 0.0007], ["Si", 0.3291, 0.1638, 0.9985], ["Si", 0.5022, 0.499, 0.9997], ["Si", 0.666, 0.8311, 0.0016], ["Si", 0.4991, 0.9966, 0.9989], ["Si", 0.6743, 0.3305, 0.9976], ["Si", 0.8305, 0.6672, 0.0004], ["Si", 0.8351, 0.164, 0.0012], ["C", 0.1674, 0.6628, 0.0141], ["C", 0.3326, 0.9972, 0.0116], ["C", 0.1677, 0.1638, 0.0143], ["C", 0.3339, 0.4936, 0.0127], ["C", 0.499, 0.8313, 0.0128], ["C", 0.5041, 0.3302, 0.0102], ["C", 0.6662, 0.6644, 0.0143], ["C", 0.836, 0.998, 0.0125], ["C", 0.6663, 0.1632, 0.0125], ["C", 0.8349, 0.5004, 0.0118], ["C", 0.9996, 0.8299, 0.0128], ["C", 0.0024, 0.3308, 0.0135], ["Si", 0.1666, 0.6659, 0.0527], ["Si", 0.333, 0.9996, 0.0515], ["Si", 0.1669, 0.1663, 0.0526], ["Si", 0.3332, 0.4983, 0.052], ["Si", 0.4995, 0.8332, 0.0521], ["Si", 0.5009, 0.3324, 0.0512], ["Si", 0.6664, 0.666, 0.0528], ["Si", 0.8342, 0.0, 0.0522], ["Si", 0.6659, 0.1661, 0.0519], ["Si", 0.8331, 0.5001, 0.0519], ["Si", 0.9998, 0.8327, 0.0522], ["Si", 0.0011, 0.333, 0.0524], ["C", 0.1667, 0.5, 0.0652], ["C", 0.3333, 0.8333, 0.0652], ["C", 0.1667, 1.0, 0.0652], ["C", 0.3333, 0.3333, 0.0652], ["C", 0.5, 0.6667, 0.0652], ["C", 0.5, 0.1667, 0.0652], ["C", 0.6667, 0.5, 0.0652], ["C", 0.8333, 0.8333, 0.0652], ["C", 0.6667, 1.0, 0.0652], ["C", 0.8333, 0.3333, 0.0652], ["C", 0.0, 0.6667, 0.0652], ["C", 0.0, 0.1667, 0.0652], ["Si", 0.1667, 0.5, 0.1046], ["Si", 0.3333, 0.8333, 0.1046], ["Si", 0.1667, 1.0, 0.1046], ["Si", 0.3333, 0.3333, 0.1046], ["Si", 0.5, 0.6667, 0.1046], ["Si", 0.5, 0.1667, 0.1046], ["Si", 0.6667, 0.5, 0.1046], ["Si", 0.8333, 0.8333, 0.1046], ["Si", 0.6667, 1.0, 0.1046], ["Si", 0.8333, 0.3333, 0.1046], ["Si", 0.0, 0.6667, 0.1046], ["Si", 0.0, 0.1667, 0.1046], ["C", 0.1667, 0.6667, 0.1177], ["C", 0.3333, 0.0, 0.1177], ["C", 0.1667, 0.1667, 0.1177], ["C", 0.3333, 0.5, 0.1177], ["C", 0.5, 0.8333, 0.1177], ["C", 0.5, 0.3333, 0.1177], ["C", 0.6667, 0.6667, 0.1177], ["C", 0.8333, 0.0, 0.1177], ["C", 0.6667, 0.1667, 0.1177], ["C", 0.8333, 0.5, 0.1177], ["C", 0.0, 0.8333, 0.1177], ["C", 0.0, 0.3333, 0.1177], ["Si", 0.1667, 0.6667, 0.1569], ["Si", 0.3333, 0.0, 0.1569], ["Si", 0.1667, 0.1667, 0.1569], ["Si", 0.3333, 0.5, 0.1569], ["Si", 0.5, 0.8333, 0.1569], ["Si", 0.5, 0.3333, 0.1569], ["Si", 0.6667, 0.6667, 0.1569], ["Si", 0.8333, 0.0, 0.1569], ["Si", 0.6667, 0.1667, 0.1569], ["Si", 0.8333, 0.5, 0.1569], ["Si", 0.0, 0.8333, 0.1569], ["Si", 0.0, 0.3333, 0.1569], ["C", 1.0, 0.5, 0.1698], ["C", 0.1667, 0.8333, 0.1698], ["C", 0.0, 0.0, 0.1698], ["C", 0.1667, 0.3333, 0.1698], ["C", 0.3333, 0.6667, 0.1698], ["C", 0.3333, 0.1667, 0.1698], ["C", 0.5, 0.5, 0.1698], ["C", 0.6667, 0.8333, 0.1698], ["C", 0.5, 1.0, 0.1698], ["C", 0.6667, 0.3333, 0.1698], ["C", 0.8333, 0.6667, 0.1698], ["C", 0.8333, 0.1667, 0.1698], ["Si", 1.0, 0.5, 0.2091], ["Si", 0.1667, 0.8333, 0.2091], ["Si", 0.0, 0.0, 0.2091], ["Si", 0.1667, 0.3333, 0.2091], ["Si", 0.3333, 0.6667, 0.2091], ["Si", 0.3333, 0.1667, 0.2091], ["Si", 0.5, 0.5, 0.2091], ["Si", 0.6667, 0.8333, 0.2091], ["Si", 0.5, 1.0, 0.2091], ["Si", 0.6667, 0.3333, 0.2091], ["Si", 0.8333, 0.6667, 0.2091], ["Si", 0.8333, 0.1667, 0.2091], ["C", 0.1667, 0.6667, 0.2222], ["C", 0.3333, 0.0, 0.2222], ["C", 0.1667, 0.1667, 0.2222], ["C", 0.3333, 0.5, 0.2222], ["C", 0.5, 0.8333, 0.2222], ["C", 0.5, 0.3333, 0.2222], ["C", 0.6667, 0.6667, 0.2222], ["C", 0.8333, 0.0, 0.2222], ["C", 0.6667, 0.1667, 0.2222], ["C", 0.8333, 0.5, 0.2222], ["C", 0.0, 0.8333, 0.2222], ["C", 0.0, 0.3333, 0.2222], ["H", 0.1667, 0.6667, 0.2444], ["H", 0.3333, 0.0, 0.2444], ["H", 0.1667, 0.1667, 0.2444], ["H", 0.3333, 0.5, 0.2444], ["H", 0.5, 0.8333, 0.2444], ["H", 0.5, 0.3333, 0.2444], ["H", 0.6667, 0.6667, 0.2444], ["H", 0.8333, 0.0, 0.2444], ["H", 0.6667, 0.1667, 0.2444], ["H", 0.8333, 0.5, 0.2444], ["H", 0.0, 0.8333, 0.2444], ["H", 0.0, 0.3333, 0.2444], ["Si", 0.9754, 0.225, 0.9052], ["O", 0.4303, 0.6045, 0.7476], ["O", 0.1145, 0.4637, 0.649], ["Si", 0.2843, 0.3852, 0.8977], ["O", 0.5827, 0.669, 0.6989], ["O", 0.4253, 0.2918, 0.6819], ["O", 0.2564, 0.8203, 0.8278], ["O", 0.4863, 0.0225, 0.6017], ["O", 0.1185, 0.3251, 0.8865], ["Si", 0.1405, 0.4197, 0.681], ["O", 0.6507, 0.7034, 0.9203], ["O", 0.1934, 0.1943, 0.7745], ["Si", 0.4631, 0.5331, 0.7759], ["Si", 0.39, 0.2691, 0.8515], ["Si", 0.3894, 0.8663, 0.8057], ["Si", 0.6321, 0.9337, 0.8462], ["O", 0.9283, 0.8163, 0.8969], ["O", 0.6694, 0.3024, 0.6026], ["O", 0.8794, 0.0428, 0.6485], ["Sc", 0.0183, 0.8291, 0.943], ["Si", 0.0368, 0.8166, 0.7644], ["O", 0.6119, 0.9373, 0.9194], ["Si", 0.8905, 0.0996, 0.6808], ["O", 0.6287, 0.8297, 0.8708], ["O", 0.2891, 0.2791, 0.9207], ["O", 0.0356, 0.6589, 0.8625], ["O", 0.5369, 0.2709, 0.8372], ["O", 0.7442, 0.1919, 0.81], ["O", 0.1982, 0.0766, 0.6478], ["O", 0.7186, 0.3355, 0.9634], ["O", 0.9635, 0.2723, 0.6856], ["O", 0.1796, 0.9211, 0.7821], ["O", 0.0135, 0.4965, 0.6026], ["Si", 0.298, 0.0382, 0.9002], ["O", 0.3186, 0.7058, 0.8702], ["O", 0.1618, 0.354, 0.6025], ["O", 0.8454, 0.108, 0.8872], ["O", 0.3139, 0.6429, 0.9678], ["O", 0.6968, 0.8869, 0.6043], ["Si", 0.3506, 0.0227, 0.7142], ["O", 0.0374, 0.9222, 0.7396], ["O", 0.3188, 0.5355, 0.913], ["O", 0.5871, 0.059, 0.8533], ["O", 0.5009, 0.9994, 0.9648], ["O", 0.0124, 0.126, 0.9258], ["O", 0.6051, 0.6751, 0.7902], ["O", 0.4193, 0.143, 0.7388], ["Si", 0.8486, 0.1122, 0.8083], ["O", 0.9253, 0.3322, 0.922], ["Si", 0.5914, 0.1559, 0.8267], ["Sc", 0.2447, 0.6938, 0.7415], ["O", 0.5783, 0.6654, 0.6444], ["Si", 0.2147, 0.7566, 0.8584], ["O", 0.1142, 0.5207, 0.707], ["O", 0.1468, 0.7947, 0.9668], ["O", 0.679, 0.0904, 0.6375], ["O", 0.6923, 0.3876, 0.6927], ["O", 0.325, 0.1349, 0.8729], ["Si", 0.0253, 0.911, 0.7066], ["O", 0.3923, 0.3985, 0.871], ["O", 0.3184, 0.1638, 0.601], ["O", 0.665, 0.8168, 0.9679], ["Si", 0.4865, 0.6649, 0.6712], ["Si", 0.5828, 0.3408, 0.6669], ["O", 0.1575, 0.2961, 0.9658], ["O", 0.3122, 0.4589, 0.7949], ["Si", 0.5566, 0.9424, 0.6936], ["O", 0.2054, 0.875, 0.883], ["O", 0.1824, 0.2791, 0.6791], ["Si", 0.2542, 0.1834, 0.6747], ["Si", 0.6355, 0.5813, 0.6245], ["Sc", 0.186, 0.6147, 0.9378], ["Si", 0.4843, 0.9586, 0.9322], ["O", 0.8415, 0.18, 0.9672], ["O", 0.5047, 0.4981, 0.6023], ["O", 0.9991, 0.4786, 0.9665], ["O", 0.0234, 0.2346, 0.8082], ["O", 0.2621, 0.8592, 0.7225], ["O", 0.7996, 0.0128, 0.8359], ["O", 0.0464, 0.6779, 0.7516], ["Si", 0.7815, 0.0378, 0.6227], ["O", 0.0273, 0.0161, 0.6025], ["O", 0.7156, 0.7981, 0.744], ["O", 0.2808, 0.2403, 0.8251], ["O", 0.4945, 0.8227, 0.6693], ["O", 0.4987, 0.4107, 0.7653], ["O", 0.7845, 0.4549, 0.7421], ["Si", 0.1716, 0.1675, 0.9453], ["O", 0.5059, 0.8428, 0.7226], ["O", 0.5184, 0.8496, 0.8208], ["O", 0.3447, 0.7827, 0.7772], ["O", 0.5283, 0.5258, 0.9658], ["Sc", 0.9278, 0.552, 0.7133], ["O", 0.2168, 0.0451, 0.6983], ["Si", 0.8619, 0.3266, 0.953], ["O", 0.306, 0.1665, 0.9655], ["Sc", 0.4638, 0.7314, 0.8996], ["O", 0.8022, 0.9821, 0.7849], ["O", 0.1778, 0.0137, 0.9234], ["O", 0.2968, 0.6342, 0.6048], ["Sc", 0.5939, 0.3654, 0.7319], ["O", 0.8619, 0.1673, 0.6002], ["O", 0.0309, 0.0017, 0.9663], ["Si", 0.1949, 0.2848, 0.8008], ["Si", 0.149, 0.4877, 0.6168], ["O", 0.7862, 0.6615, 0.6057], ["O", 0.6502, 0.4745, 0.6457], ["O", 0.4833, 0.0446, 0.6944], ["Si", 0.591, 0.1562, 0.6218], ["O", 0.4604, 0.051, 0.804], ["O", 0.3462, 0.8007, 0.9241], ["O", 0.1706, 0.8798, 0.6045], ["O", 0.9598, 0.0082, 0.6955], ["Sc", 0.7882, 0.9172, 0.9015], ["Si", 0.5627, 0.7284, 0.7284], ["Si", 0.7555, 0.8122, 0.777], ["O", 0.5256, 0.1979, 0.6477], ["Sc", 0.3237, 0.1203, 0.7776], ["O", 0.3271, 0.5411, 0.6786], ["Si", 0.6555, 0.6758, 0.9526], ["Si", 0.0229, 0.7422, 0.8899], ["O", 0.4482, 0.0679, 0.914], ["Si", 0.1761, 0.0299, 0.6155], ["O", 0.9683, 0.7491, 0.6967], ["O", 0.8136, 0.6843, 0.9647], ["O", 0.0343, 0.6711, 0.9187], ["O", 0.729, 0.0338, 0.6942], ["O", 0.8871, 0.7786, 0.7814]]}, "definitions": "The barrier for holes is the channel's valence edge less the insulator's, and that for electrons is the insulator's conduction edge less the channel's. By our own rule, the glass's valence edge passes over one filled level for every 20 anions, which in oxides usually puts it 0.2 to 0.7 eV under the highest, and with nitrogen can put it further. Its conduction edge passes over up to as many empty levels that are spread over fewer than ten atoms.", "run_times": ["r²SCAN and HSE06 on the channel's crystal (8 atoms): 8 s on 16 vCPUs (Intel Xeon).", "melt, quench and vibrations of the glass with PET-MAD, 6 runs (116 atoms): 1,742 to 3,213 s each on 4 vCPUs (AMD EPYC, Intel Xeon).", "r²SCAN relaxation of the glass in the DFT code, 6 runs (116 atoms): 104 to 599 s each on 16 vCPUs (AMD EPYC, Intel Xeon).", "levels of the glass in the DFT code, once with HSE06 and twice with dielectric-dependent PBE0, 6 runs (116 atoms): 260 to 508 s each on 16 vCPUs (AMD EPYC, Intel Xeon).", "melt and quench of the insulator on the channel with PET-MAD, 10 runs (296 atoms): 792 to 1,860 s each on 16 vCPUs (AMD EPYC, Intel Xeon).", "r²SCAN relaxation of the stack in the DFT code, 10 runs (392 atoms): 234 to 524 s each on 16 vCPUs (AMD EPYC, Intel Xeon)."]}